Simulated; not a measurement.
{"formula": "Ca2LaVN4", "space_group": "Pmn2_1", "property": "Bader charges", "method": {"name": "r²SCAN, with Bader's analysis of the density", "program": "our DFT code", "known_error": "In our tests on over 100 crystals, our DFT code's and VASP's mean charges of an element differed by 0.01 e in the median, and by about 0.3 e at most, in perchlorates, where our DFT code's match a calculation with all the electrons."}, "notes": ["Sites are numbered by element in the order of the structure's list, and are given only where an element's atoms differ by 0.05 e or more.", "A Bader charge is not an oxidation state: in a salt it's usually smaller, and in an alloy it also counts how the atoms share the space.", "Our own script averages the atoms' charges, and gives any maximum of the density on a bond between two like atoms of a non-metal or metalloid to those atoms.", "The remaining notes are on the crystal's structure and ground state.", "The gap in r²SCAN is typically 20 to 30% too narrow, by our tests."], "structure": {"cell": {"a": 7.384, "b": 6.689, "c": 5.369}, "sites": [["Ca", "4b", 0.2435, 0.1618, 0], ["La", "2a", 0, 0.3708, 0.498], ["V", "2a", 0, 0.6851, 0.0347], ["N", "2a", 0, 0.4117, 0.979], ["N", "2a", 0, 0.6952, 0.3654], ["N", "4b", 0.2119, 0.8107, 0.9446]], "relaxed_in": "r²SCAN", "starting_structure": "a calculated one from the Alexandria database"}, "values": {"mean_charges_e": {"Ca": 1.46, "La": 1.86, "V": 1.93, "N": -1.68}, "charges_of_unlike_sites_e": {"N1": -1.7, "N2": -1.59, "N3": -1.72}, "mean_basin_volumes_Å3": {"Ca": 13.4, "La": 21.9, "V": 8.3, "N": 18.9}}, "ground_state": {"method": "r²SCAN", "program": "our DFT code", "energy_above_hull_meV_per_atom": 54, "magnetic_order": "none"}, "run_times": {"this_property": ["Our DFT code, r²SCAN single point with Bader charges (16 atoms, 160 k-points): 53 s on 4 vCPUs (AMD EPYC)."]}}